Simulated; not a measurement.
{"formula": "Ba2Pd", "space_group": "Pnnm", "property": "Bader charges", "method": {"name": "r²SCAN, with Bader's analysis of the density", "program": "our DFT code", "known_error": "In our tests on over 100 crystals, our DFT code's and VASP's mean charges of an element differed by 0.01 e in the median, and by about 0.3 e at most, in perchlorates, where our DFT code's match a calculation with all the electrons."}, "notes": ["A Bader charge is not an oxidation state: in a salt it's usually smaller, and in an alloy it also counts how the atoms share the space.", "Our own script averages the atoms' charges, and gives any maximum of the density on a bond between two like atoms of a non-metal or metalloid to those atoms.", "Electrons between the atoms, as in an electride, count as an atom's unless the density has a maximum there."], "values": {"mean_charges_e": {"Ba": 0.89, "Pd": -1.77}, "mean_basin_volumes_Å3": {"Ba": 43.2, "Pd": 48.5}}, "structure": {"cell": {"a": 7.565, "b": 7.617, "c": 4.681}, "sites": [["Ba", "4g", 0.2895, 0.3081, 0], ["Pd", "2a", 0, 0, 0]], "relaxed_in": "r²SCAN", "starting_structure": "a calculated one from the Open Quantum Materials Database"}, "ground_state": {"method": "r²SCAN", "program": "our DFT code", "energy_above_hull_meV_per_atom": 0, "magnetic_order": "none"}, "run_times": {"this_property": ["Our DFT code, r²SCAN single point with Bader charges (6 atoms, 320 k-points): 23 s on 4 vCPUs (AMD EPYC)."]}}